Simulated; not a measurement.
{"formula": "RbAg3S2", "space_group": "C2/m", "property": "lattice thermal conductivity", "of": {"temperature_K": 300}, "method": {"name": "the phonons' Boltzmann equation with three-phonon, four-phonon and isotope scattering, and wave-like tunnelling between branches, on forces from r²SCAN", "program": "The DFT code, phono3py 4.13 and FourPhonon 1.3, with our own scripts for the force constants", "known_error": "In our tests near 300 K, some in PBEsol, crystals that were too anharmonic for this method or had imaginary modes came out at 0.3 to 4 times the measured value."}, "notes": ["The crystal is taken as perfectly ordered, and any mixing of its elements on one kind of site, as in a solid solution, would usually lower the conductivity, and greatly if their masses differ widely.", "An element's sites are numbered in the order in which the structure lists them.", "Wavevectors q are in the reciprocal axes of the conventional cell.", "The remaining notes are on the crystal's structure and ground state.", "r²SCAN puts Cu's and Ag's filled d levels too high, so such a compound's gap is typically 0.6 to 1.1 eV too narrow, and can close."], "caution": "Some of these results are doubtful; see the notes after them.", "structure": {"cell": {"a": 16.073, "b": 4.298, "c": 8.858, "beta": 114.34}, "sites": [["Rb", "4i", 0.1329, 0, 0.0414], ["Ag", "4i", 0.0604, 0, 0.4054], ["Ag", "4i", 0.3111, 0, 0.5865], ["Ag", "4i", 0.4025, 0, 0.3493], ["S", "4i", 0.1967, 0, 0.704], ["S", "4i", 0.4805, 0, 0.773]], "relaxed_in": "r²SCAN", "starting_structure": "a calculated one from the Materials Project"}, "values": {"conductivity_W_per_m_K": null}, "ground_state": {"method": "r²SCAN", "program": "dft", "energy_above_hull_meV_per_atom": 9, "magnetic_order": "none"}, "notes_on_the_results": {"notes": ["The conductivity isn't settled, since in displacements as large as thermal motion's at 300 K the cubic forces are 33.5% of the harmonic ones, and we trust force constants of the lattice at rest only up to 30%. The fitted force constants give no imaginary phonon.", "Its phonons' widths are on average 16.4% of their frequencies, counting none as over 100%, where we trust this perturbation theory only up to 8%. Without four-phonon scattering, whose calculated rates are unsure once they are so high, the mean width would be 10.3%. The solution itself came to 0.33 W/(m K), as a mean over directions. That and the figures below may be far off, and count as no values. In our tests, crystals that were too anharmonic mostly came out at 0.4 to 0.9 times their measured conductivities, but CuI at 4 times. The force constants were fitted to the forces in 118 randomly displaced supercells, with Born charges found by perturbation theory with r²SCAN.", "By direction, the solution came to 0.33 W/(m K) along a, 0.41 along b and 0.24 along c, and its principal values are 0.24, 0.34 and 0.41. The lowest lies 5° from c.", "The heat capacity is 1.72 MJ/(m³ K). In displacements as large as classical thermal motion's, the cubic forces are 33% of the harmonic ones. The strongest bonds set that figure, which says little of a loosely held atom. Over all the modes, most of which carry little heat, the phonons' widths are on average 16.4% of their frequencies, and would be 10.3% without four-phonon scattering. Four-phonon collisions make 30% of the scattering of those that carry the heat.", "Half of the heat is carried by phonons below 25 cm⁻¹, and nine tenths below 197, in a spectrum that reaches 275 and whose widest gap runs from 104 to 142. Half is carried by free paths of over 2.3 nm, in modes that hold 0.76% of the heat capacity. Half is carried by phonons that are faster than 1.5 km/s, and half by those that live longer than 1.7 ps. These medians follow whichever modes still carry the heat, so more scattering can raise them.", "By frequency, in steps of 25 cm⁻¹ from zero, the shares of the heat are 49, 17, 11, 4, 0, 0, 3, 7 and 6%, with 3% above 225. By branch, counted from the lowest at each wavevector, the first 6 carry 15, 23, 22, 1, 2 and 1%, and the other 30 together 36%.", "These are the 8 modes with the largest shares of the heat on this mesh of 630 wavevectors, each with its number of equivalent wavevectors, its frequency, speed and lifetime, and their joint share: branch 3 at q = (0, 0, 1/7), ×2, 17 cm⁻¹, 2.8 km/s, 17 ps, 7.2%; branch 3 at q = (0, 1/15, 0), ×2, 17 cm⁻¹, 3.2 km/s, 6.3 ps, 3.0%; branch 3 at q = (1/3, 0, 0), ×2, 25 cm⁻¹, 3.0 km/s, 4.4 ps, 2.7%; branch 3 at q = (0, 1/15, 1/7), ×4, 24 cm⁻¹, 2.8 km/s, 3.5 ps, 2.5%; branch 2 at q = (0, 0, 1/7), ×2, 10 cm⁻¹, 1.7 km/s, 14 ps, 2.4%; branch 2 at q = (1/3, 1/15, −1/7), ×4, 16 cm⁻¹, 1.9 km/s, 5.6 ps, 2.1%; branch 3 at q = (1/3, 0, −1/7), ×2, 25 cm⁻¹, 3.2 km/s, 2.7 ps, 1.9%; branch 2 at q = (0, 1/15, 1/7), ×4, 12 cm⁻¹, 1.5 km/s, 8.6 ps, 1.8%. The modes nearest Γ also stand for the longer waves that the mesh misses, so their shares, and those of the lowest frequencies, depend on the mesh. The four-phonon rates are sampled at random, so the lifetime and share of a mode that is scattered mostly that way can be far off.", "It would be 22% higher without four-phonon scattering, the same with one isotope of each element, and the same by relaxation times, which treat every collision as resisting the flow. Tunnelling between modes gives 56% of it, or 0.19 W/(m K), which is left out of the shares of the heat above. Our own correction for the longest sound waves, which phono3py's mesh samples poorly, gives 6% of the conductivity. In grains of 100 nm, whose walls scatter every phonon, it is 0.32 W/(m K), or 97% as much. That includes 0.19 W/(m K) of tunnelling, which was calculated again with the walls' scattering added to the modes' widths. Of the heat in those grains, tunnelling aside, half is carried below 27 cm⁻¹ and nine tenths below 199, and the lowest three branches carry 56%. With tunnelling, the conductivity within such a grain is 0.32 W/(m K) along a, 0.41 along b and 0.23 along c. Tunnelling isn't calculated again for the mean values without four-phonon scattering and with one isotope of each element, but is held at 0.19 W/(m K).", "By the fitted force constants, the lowest optical mode at Γ is 32 cm⁻¹, moving the atoms mostly along b, with 77% of its kinetic energy on Ag (52% on Ag3 and 24% on Ag1) and 16% on S; and the lowest mode of the waves that double the cell, at q = (1, 0, 1/2), is 17 cm⁻¹, moving the atoms mostly along b, with 77% of its kinetic energy on Ag (27% on Ag1 and 25% on Ag3), 11% on Rb and 11% on S. Under 40 cm⁻¹ the fit can be off by tens of cm⁻¹, and can hide a weak instability. A mode can be low because its atoms are heavy, so these shares needn't show which atom is held most loosely.", "At 300 K its phonons are strongly damped. Heat then also shifts their frequencies, which is left out, and can change the value by a third or more.", "A separate calculation of its harmonic spectrum, by frozen waves, found no imaginary mode at its own wavevectors.", "The remaining notes are on the crystal's structure and ground state.", "Another structure of this formula, one from OQMD in space group P-3m1, lies 6 meV per atom below the crystal."]}, "run_times": {"this_property": ["Drawing of randomly displaced supercells: 2 s on 4 vCPUs (AMD EPYC).", "r²SCAN single point, 88 runs: from 9 s (60 atoms, 4 k-points) to 42 s (60 atoms, 18 k-points) on 16 vCPUs (AMD EPYC), summing to 23 min.", "r²SCAN single point, 34 runs: from 16 s (48 atoms, 4 k-points) to 32 s (36 atoms, 8 k-points) on 4 vCPUs (AMD EPYC), summing to 15 min.", "r²SCAN DFPT permittivity and Born charges with their ground state (12 atoms, 144 k-points, 576-point k-mesh for the density and further k-points of its own for the field's response): 3.6 min on 16 vCPUs (AMD EPYC).", "phono3py and FourPhonon, phonon Boltzmann transport with three-phonon scattering and randomly sampled four-phonon processes, after a fit of force constants to given forces (12 atoms, 630 three-phonon q-points): 4.4 min on 16 vCPUs (Intel Xeon).", "Together these used 9.1 vCPU-hours."]}}